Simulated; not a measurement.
{"formula": "Cu5Au2Ga", "space_group": "I4/mmm", "property": "electric field gradients and quadrupole couplings", "method": {"name": "r²SCAN", "program": "dft", "known_error": "In our tests on 74 crystals, 83 quadrupole couplings of various elements lay typically 10% from the measured ones, and within 25% four times in five, though small ones can be far off."}, "notes": ["The gradients are for atoms at rest. Vzz is the tensor's principal value of largest size. A coupling is the size of eQVzz/h, for the isotope's tabulated quadrupole moment Q (Stone, IAEA, INDC(NDS)-0833, 2021). A site's number counts its element's sites in the structure's order. The gradients are calculated with harder PAW data than usual, which can change the gradients at elements other than Au by about a tenth.", "Spin–orbit coupling is left out, which can move the gradients at and beside Au. In our tests it moved some heavy elements' by next to nothing, and Bi's in Bi₂Se₃ by over half."], "caution": "Some of these results are doubtful; see the notes after them.", "values": {"sites": {"Cu1": {"Vzz_1e21_V_per_m2": -0.72, "asymmetry": 0.0, "isotope": "63Cu", "quadrupole_coupling_size_MHz": 3.85, "highest_NQR_line_MHz": 1.93}, "Cu2": {"Vzz_1e21_V_per_m2": 1.94, "asymmetry": 0.03, "isotope": "63Cu", "quadrupole_coupling_size_MHz": 10.3, "highest_NQR_line_MHz": 5.16}, "Ga": {"Vzz_1e21_V_per_m2": 2.21, "asymmetry": 0.0, "isotope": "69Ga", "quadrupole_coupling_size_MHz": 9.14, "highest_NQR_line_MHz": 4.57}}}, "structure": {"cell": {"a": 4.241, "c": 11.877}, "sites": [["Cu", "2a", 0, 0, 0], ["Cu", "8g", 0, 0.5, 0.1121], ["Au", "4e", 0, 0, 0.2479], ["Ga", "2b", 0, 0, 0.5]], "relaxed_in": "r²SCAN", "starting_structure": "a calculated one from the Alexandria database"}, "ground_state": {"method": "r²SCAN", "program": "dft", "energy_above_hull_meV_per_atom": 23, "magnetic_order": "none"}, "notes_on_the_results": {"notes": ["At Au, a coarser mesh of k-points changes the gradient by 14%.", "By Löwdin's projections, Au's d orbitals hold 9.75 electrons, and dxy + dx²−y² − (dxz + dyz)/2 − dz² is +0.02, with z along the axis of Vzz. These counts move charge from anions to cations, so they compare only between sites with like neighbours, and to about 0.03 electron. A positive imbalance makes Vzz more positive, but uneven p orbitals, which aren't counted, often outweigh it.", "At Cu1, Cu2 and Ga, a coarser mesh of k-points may change the gradient by up to a quarter, or by 0.04 × 10²¹ V/m² where it is small."]}, "run_times": {"this_property": ["r²SCAN single point with electric field gradients (8 atoms, 4,000 k-points, 800 eV cutoff): 42 s on 16 vCPUs (AMD EPYC).", "r²SCAN single point with electric field gradients (8 atoms, 1,728 k-points, 800 eV cutoff): 88 s on 4 vCPUs (AMD EPYC).", "r²SCAN single point (8 atoms, 864 k-points): 34 s on 4 vCPUs (AMD EPYC).", "Together these used 19 vCPU-minutes."]}}